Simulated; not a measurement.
{"formula": "CuMnVO4", "space_group": "Cmcm", "property": "relaxed structure and formation energy", "method": {"name": "r²SCAN+U (U = 1.7 eV on Mn and 1 eV on V)", "program": "dft", "known_error": "On oxides and halides with a U in our tests, it missed measured formation enthalpies by 0.03 eV per atom and volumes by 1% on average. Its competing phases and elements may have used any of our builds. Put on one zero, their energies agreed within 0.13 meV per atom in nine of ten, but about one magnetic run in fifty ended in another state."}, "notes": ["A learned potential took the relaxation's first steps, and DFT finished it. No distortion of lower symmetry was looked for, except any that an order of spins or orbitals brings, so the crystal may be unstable against one.", "The hull is built from a list of measured and predicted phases of these elements, in the same method. Most of those were relaxed by a learned potential and then loosely by DFT, which in a few left the potential's cell as it was.", "The energies of the metals with a U, and of O₂, F₂ and Cl₂, each have a shift that is fitted to measured formation enthalpies.", "A label such as O1 counts that element's sites, in the structure's order.", "The formation energy is relative to fcc Cu, Mn's fitted energy, V's fitted energy and O₂'s fitted energy.", "Our list of phases has no other structure of this formula, so none was compared.", "r²SCAN binds monovalent Cu in oxides too weakly against divalent Cu and the metal, by about 0.1 eV for each Cu atom in our test against measurement. So it makes Cu₂O unstable against CuO and Cu, though the real one is stable.", "Its gap is called direct or indirect in the zone of the magnetic cell, which is twice as large as the crystal's primitive cell and folds its bands.", "In our tests on oxides of divalent Mn or Ni, the gap in r²SCAN with a U was mostly too narrow, by up to 1.8 eV.", "r²SCAN+U can choose the wrong magnetic order, or give one to a crystal that really has none."], "structure": {"cell": {"a": 5.823, "b": 8.725, "c": 6.372}, "sites": [["Cu", "4c", 0, 0.3203, 0.25], ["Mn", "4a", 0, 0, 0], ["V", "4c", 0, 0.6394, 0.25], ["O", "8f", 0, 0.247, 0.5316], ["O", "8g", 0.2447, 0.5204, 0.25]], "relaxed_in": "r²SCAN+U (U = 1.7 eV on Mn and 1 eV on V)", "before_relaxation": {"source": "a measured one from the Crystallography Open Database", "space_group": "Cmcm", "cell": {"a": 5.787, "b": 8.807, "c": 6.41}, "sites": [["Cu", "4c", 0, 0.3223, 0.25], ["Mn", "4a", 0, 0, 0], ["V", "4c", 0, 0.6418, 0.25], ["O", "8f", 0, 0.2438, 0.5375], ["O", "8g", 0.2473, 0.5252, 0.25]]}}, "values": {"formation_energy_eV_per_atom": -1.926, "energy_above_hull_meV_per_atom": 25, "band_gap_eV": 1.25, "gap_is_direct": false, "least_direct_gap_eV": 1.35, "density_g_per_cm3": 4.79, "volume_Å3_per_atom": 11.56, "magnetic_order": "antiferromagnetic", "kind_of_order_is_decided_in_this_method": true, "net_moment_μB_per_formula_unit": 0.0, "dimensions_of_bonding": 3, "is_polar": false, "nearest_neighbours_Å": {"V–O": 1.71, "Cu–O": 1.9, "Mn–O": 2.16}, "neighbours": {"Cu": "4 O (2 at 1.90 and 2 at 2.25 Å, the nearest two 141° apart) [CuO₄, with angles of 78, 105 and 141°]", "Mn": "6 O (2 at 2.16 and 4 at 2.19 Å) [MnO₆ octahedron, angles 86 to 94°]", "V": "4 O (2 at 1.71 and 2 at 1.76 Å) [VO₄ tetrahedron]", "O1": "1 V at 1.71 Å, 1 Cu at 1.90 Å (V–O–Cu 125°) and 1 Mn at 2.16 Å", "O2": "1 V at 1.76 Å, 2 Mn at 2.19 Å and 1 Cu at 2.25 Å"}, "shortest_distances_of_other_pairs_Å": {"Cu–V": 2.78, "Mn–Mn": 3.19, "Cu–Mn": 3.22, "Mn–V": 3.53}, "lowest_mixture_of_other_formulas": [{"formula": "Mn2V2O7", "space_group": "C2/m", "share_of_atoms": 0.786, "formation_energy_eV_per_atom": -2.33}, {"formula": "CuO", "space_group": "C2/c", "share_of_atoms": 0.143, "formation_energy_eV_per_atom": -0.845, "structure_is_from": "the Materials Project"}, {"formula": "Cu", "share_of_atoms": 0.071}], "energy_above_that_mixture_meV_per_atom": 25}, "measured": ["Measured at 293 K: a = 5.787 Å, b = 8.807 Å and c = 6.410 Å (Inorganic Chemistry, 2005; COD 1100971). The relaxed volume is 0.9% smaller. In the measured cell, the relaxed fractional coordinates put every atom within 0.05 Å of its measured place.", "The measured magnetic order of its Mn atoms is antiferromagnetic, by magnetic susceptibility and heat capacity, at low temperature (Yahia et al., Inorganic Chemistry, 2005).", "The measured Néel temperature of its Mn atoms is about 20 K, by magnetic susceptibility and heat capacity (Yahia et al., Inorganic Chemistry, 2005).", "A real order can be non-collinear, or repeat over a longer distance than any of the few arrangements that are calculated.", "Measured: volume 11.67 Å³/atom (293 K, diffraction)."], "notes_on_the_results": {"notes": ["Through its 4 O, Cu shares an edge with 1 V, and corners with 6 Mn and 2 V. Through its 6 O, Mn shares edges with 2 Mn, and corners with 6 Cu and 6 V. Through its 4 O, V shares an edge with 1 Cu, and corners with 2 Cu and 6 Mn.", "The relaxed crystal is itself among the listed phases, one from the Materials Project, and the Materials Project or the COD lists a sample in its space group.", "Occupations of the d shells' natural orbitals, out of 1 for each spin, with U = 1.7 eV on Mn and 1 eV on V: Mn, majority 0.99 × 3, 0.97 × 2 and minority 0.09 × 2, 0.03 × 3; V, 0.36, 0.34 × 2, 0.30 × 2 in both spins."]}, "run_times": {"relaxation_and_ground_state": ["r²SCAN+U single point, 9 runs (spin-polarised): from 7 s (14 atoms, 60 k-points, light settings) to 25 s (28 atoms, 30 k-points, light settings) on 4 vCPUs (AMD EPYC), summing to 2.0 min.", "r²SCAN+U single point, 5 runs (spin-polarised): from 10 s (28 atoms, 32 k-points, light settings) to 18 s (28 atoms, 120 k-points) on 16 vCPUs (AMD EPYC), summing to 63 s.", "r²SCAN+U relaxation, 2 runs (spin-polarised): 11 s (14 atoms, 60 k-points, 6 steps) and 37 s (28 atoms, 120 k-points, 5 steps) on 16 vCPUs (AMD EPYC).", "r²SCAN+U single point with band energies, 4 runs (28 atoms, 120 k-points, spin-polarised): from 23 s (bands at 33 k-points) to 33 s (bands at 73 k-points) on 16 vCPUs (AMD EPYC), summing to 1.8 min.", "Together these used 66 vCPU-minutes."]}}